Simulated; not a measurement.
{"formula": "GaCrNbO6", "space_group": "P4_2nm", "property": "band gap", "method": {"name": "HSE06, without phonons or spin–orbit coupling", "program": "dft", "known_error": "In our tests on 44 magnetic insulators of 3d metals, HSE06 missed the measured gap, mostly an edge of absorption, by 0.7 eV on average, and was usually too wide."}, "notes": ["HSE06 can hold up moments and open a false gap in a compound that is really a metal, as many with one d electron or a mixed valence are.", "The remaining notes are on the crystal's structure and ground state.", "r²SCAN+U can choose the wrong magnetic order, or give one to a crystal that really has none."], "values": {"band_gap_eV": 1.78, "gap_type": "direct", "valence_top_at": "Γ", "conduction_bottom_at": "Γ", "least_direct_gap_eV": 1.78, "sizes_of_the_largest_moments_within_atomic_spheres_μB": {"Cr": 1.73}}, "structure": {"cell": {"a": 4.561, "c": 8.978}, "sites": [["Ga", "2a", 0, 0, 0], ["Cr", "2a", 0, 0, 0.3317], ["Nb", "2a", 0, 0, 0.6619], ["O", "4c", 0.1935, 0.1935, 0.1713], ["O", "4c", 0.1969, 0.1969, 0.4977], ["O", "4c", 0.2065, 0.2065, 0.8326]], "relaxed_in": "r²SCAN+U (U = 1 eV on Cr)", "starting_structure": "a calculated one from the Alexandria database"}, "ground_state": {"method": "r²SCAN+U", "program": "dft", "energy_above_hull_meV_per_atom": 67, "band_gap_eV": 0.47, "magnetic_order": "ferromagnetic"}, "notes_on_the_results": {"notes": ["Both edges belong to the majority spin."]}, "run_times": {"this_property": ["HSE06 single point with band energies (18 atoms, 75 k-points, bands at 5 k-points, spin-polarised): 1.8 min on 16 vCPUs (Intel Xeon)."]}}